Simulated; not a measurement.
{"title": "F₂ breaking its F–F bond, on bare hexagonal La₂O₃(0001)", "sort": "an etchant's dissociation", "process": "chemical etching, by neutral molecules or atoms in a vacuum, with no ions, light or solvent", "equation": "the surface + F₂(g) → F (on 2 La and 1 O) + F (on 3 La), with the surface's La58–O85 formed", "notation": "A star marks an atom that is bound to the rest of the solid, a dot a dangling bond, and (g) one molecule or atom in the gas.", "surface": "bare hexagonal La₂O₃(0001).", "molecules": ["F₂, fluorine"], "series": [{"series": "A molecule breaks one of its bonds on a bare surface (the surface: bare hexagonal La₂O₃(0001))", "what_changes": "the etchant", "here": "F₂"}, {"series": "A molecule breaks one of its bonds on a bare surface (the etchant: F₂)", "what_changes": "the surface and its site", "here": "bare hexagonal La₂O₃(0001)"}], "method": {"slab": "The slab was cut from the bulk crystal, with 2 layers of five planes, of which the lowest is held. Its back is bare and relaxed. For this record DFT relaxed all but the 45 held atoms of the slab's 90 (La₃₆O₅₄), in a periodic cell of 11.79 by 11.79 Å at 120° (1.20 nm²) that is 27.5 Å high. The cell's sides and the held atoms' places were set beforehand, with our DFT code, another plane-wave PAW code.", "dft": "Plane-wave PAW DFT in VASP 6.6.1, with a cutoff of 500 eV, the Γ point alone, Gaussian smearing of 0.01 eV and a dipole correction. Each gas is one molecule in a box, at the same cutoff. The PAW datasets are VASP's F_GW_new, La_GW and O_GW_new, whose projectors are applied in real space on slabs. Structures were converged on r²SCAN+rVV10's own forces, to 0.03 eV/Å unless a doubt says otherwise, by our optimiser, in which a learned potential only chooses the next point. Each energy is then a single point from a fresh start, with its total moment held at a whole number. Where a closed shell on a slab had orbitals that polarise easily, or a narrow gap, a start with opposed moments was tried too, and a triplet if that won, if the gap was narrow or, in r²SCAN+rVV10, if one atom had filled and empty levels close together. A molecule with a small gap was tried at other total moments. Other methods began from r²SCAN+rVV10's moments, and on a slab kept an open shell's total. The lowest state is given, and that search can miss a lower one. The values in HSE06-D3(BJ), rev-vdW-DF2 and RPBE are such single points on r²SCAN+rVV10's structures, and not those methods' own minima or saddles. RPBE has no dispersion term, so can put a state that dispersion binds, as it does a large adsorbed molecule, far too high. Short launches in RPBE start each run, seed its spins, and print the charges of r²SCAN+rVV10's orbitals, which they then hold still. Their energies and forces, of which VASP can warn, aren't used. HSE06's exact exchange is on VASP's coarser grid (PRECFOCK = Fast), which by an estimate puts about 1% of such cases off by 0.02 to 0.05 eV, or over 10% of a small value.", "search": "Paths were searched with the potential PET-MAD (PET-MAD-S 1.6, learned from r²SCAN without spin), with D3(BJ) added. From 1 choice of reacting atoms it relaxed 80 poses with the bonds half made, tried to climb from 16 of them to saddles, and drove the bonds from 10 other starts, and found 10 paths, repeats included. One of the lowest paths was then tried in DFT. A lower path, or another reaction altogether, may exist. Any barrier between the gas and the path's start wasn't searched for in DFT. Beside those counts, a second search from 40 new starts, with another learned potential, offered DFT no further path. The lowest product was sought from poses of the whole gas, and then by 198 relaxations in another learned potential, with the fragments set down at random sites or as in like cases' products. DFT relaxed 3 of the forms that those searches gave. The times that are listed leave out those searches' runs on the potentials.", "zero_point_terms": "They are harmonic, from the vibrations of 11 atoms at and around the reacting bonds, with all the others held. DFT's are from central differences of 0.03 Å, which soften the turning of an X–H, so that a free H₂'s or HF's reads up to about 200i cm⁻¹. "}, "known_errors": ["This sort of step hasn't been checked against measurements. Where 17 saddles from the same search were set against experiments, mostly for small molecules on silicon and metals, r²SCAN+rVV10's energy from the gas was off by 0.38 eV on average (70% of their mean size), and too low in 16. These checks, and any counts of repeated searches, are from calculations in our DFT code, another code. The quickest 26 of 28 steps that were searched afresh in both codes had the same sort of outcome, though in one a search found only a part of the path. Their r²SCAN+rVV10 barriers and other energies differed by a mean 0.018 eV (under 2%), and by at most 0.05 eV but for two reaction energies (0.13 and 0.28 eV), whose searches probably found different products. The other 2 weren't compared.", "In a random 44 steps with a whole barrier, a harder search from another seed moved that by a mean 0.04 eV (3%), and lowered no highest saddle by over 0.05 eV, but in two it found only a barrier 0.3 or 0.5 eV (5 or 48%) higher. Of eight with a partial or stray path, it lowered one by 1.05 eV (75% of those barriers' mean). Of 11 with no barrier, it gave a saddle in one. ", "Energies are electronic ones, extrapolated to no smearing, with no zero-point, thermal or entropy terms and no spin–orbit coupling. They hold for this slab and coverage, and the slab's size wasn't varied for this case."], "reacting_bonds": {"mechanism_searched": "One F–F bond parts. The halves were drawn towards open atoms of the surface, but are free to end anywhere, or to part further.", "site_and_mechanism": "with F drawn to La and F to O", "bonds_to_break": ["F91–F92"], "pairs_that_the_search_drew_together": ["La73–F91", "O82–F92"]}, "outcome": "No barrier was found along this path. DFT followed it downhill to the reacted state. It starts 0.09 eV below the reactants apart, with the gas's nearest atom 3.2 Å from one of the surface's. The lowest product found with no halogen in an anion's site and no new bond between anions is F (on 2 La) + F (on 3 La), which leaves two unpaired electrons on the surface's anions. DFT also met a lower product, in which the surface's O66 and O84 have bonded, for a reaction energy of -5.55 eV in r²SCAN+rVV10.", "values": [{"quantity": "barrier from the path's start to its end", "definition": "No saddle was found, in r²SCAN+rVV10. The other methods didn't test that.", "eV": {"r²SCAN+rVV10": 0.0}}, {"quantity": "reaction energy", "definition": "The energy of the path's end less that of the reactants apart. It's negative where the step releases energy. The product is the minimum in which this path ends, and may not be the lowest.", "eV": {"r²SCAN+rVV10": -3.14, "HSE06-D3(BJ)": -2.95, "rev-vdW-DF2": -2.86, "RPBE": -2.3}, "agreement": "The slab's 3 methods with dispersion agree on the sign, and span 0.28 eV, or 9% of r²SCAN+rVV10's value. RPBE, without dispersion, has the same sign as r²SCAN+rVV10.", "zero_point_term_to_add_eV": {"r²SCAN+rVV10": 0.04}}, {"quantity": "reaction energy to the lowest product found", "definition": "The energy of the same bond's splitting, to the lowest product of a separate search over sites and conformers, which a learned potential proposed and DFT relaxed. No path to that product was calculated. This case's series take this value. In it F91 is bonded to La73 and La76; F92 is bonded to La73, La77 and La74. The lowest product also has La55–O82 and La58–O85 formed, which its energy includes.", "eV": {"r²SCAN+rVV10": -4.7, "HSE06-D3(BJ)": -4.2, "rev-vdW-DF2": -4.28, "RPBE": -3.64}, "agreement": "The slab's 3 methods with dispersion agree on the sign, and span 0.50 eV, or 11% of r²SCAN+rVV10's value. RPBE, without dispersion, has the same sign as r²SCAN+rVV10."}], "states": {"about": "All of these are r²SCAN+rVV10's, unless a key names another method. An atom's number is its place in the cell, and a bonded neighbour is any atom within about 1.3 times the sum of the covalent radii, which at a saddle can be a mere contact. Energies count from the surface before the step, with any arriving gas far away. A slab's gap and edges are those of the whole thin slab at its k-points, surface states and underside included, so they aren't the material's own. Where a molecule has no bound empty level, its LUMO is a state of its box. The dipole is the whole cell's, and is positive where its positive end is on top. Bader's charges are from VASP's smooth valence density, in basins that critic2 found, and in tests lay up to 0.23 e from those of our DFT code (about 6% of Si's, and 10% of H's). ", "in_order": [{"state": "the surface before the step", "is": "a minimum", "bonded_neighbours_Å": {"La73": "O84 2.35, O82 2.35, O85 2.35, O64 2.72, O68 2.72, O67 2.72", "O82": "La73 2.35, La79 2.35, La74 2.35"}, "bader_charges_e": {"La73": 2.08, "O82": -1.37}, "gap_eV": {"r²SCAN+rVV10": 4.46, "HSE06-D3(BJ)": 5.38}, "band_edges_from_the_vacuum_eV": {"r²SCAN+rVV10": {"highest_filled": -5.8, "lowest_empty": -1.34}, "HSE06-D3(BJ)": {"highest_filled": -6.45, "lowest_empty": -1.07}}, "dipole_e_Å": 0.01}, {"state": "the arriving gas", "is": "a molecule of F₂", "lengths_Å": {"F91–F92": 1.4}, "bonded_neighbours_Å": {"F91": "F92 1.40", "F92": "F91 1.40"}, "bader_charges_e": {"F91": 0.0, "F92": 0.0}, "homo_lumo_gap_eV": {"r²SCAN+rVV10": 4.66, "HSE06-D3(BJ)": 7.13}}, {"state": "the path's start", "is": "no minimum, but the point from which DFT's free relaxation began, as the potential's search placed it", "energy_eV": -0.09, "lengths_Å": {"F91–F92": 1.41, "La73–F91": 4.41, "O82–F92": 3.16}}, {"state": "the path's end", "is": "a minimum", "energy_eV": -3.14, "lengths_Å": {"F91–F92": 4.56, "La73–F91": 4.59, "O82–F92": 1.49}, "bonded_neighbours_Å": {"La73": "O85 2.27, O84 2.27, O64 2.47, O82 2.62, O67 2.63, O68 2.87, F92 2.73", "O82": "F92 1.49, La79 2.51, La73 2.62, La74 2.64", "F91": "La77 2.46, La76 2.46, La80 2.79", "F92": "O82 1.49, La73 2.73, La74 2.83"}, "bader_charges_e": {"La73": 2.07, "O82": -0.56, "F91": -0.81, "F92": -0.3, "sum over the atoms from the gas": -1.11}, "gap_eV": {"r²SCAN+rVV10": 1.85, "HSE06-D3(BJ)": 3.32}, "dipole_e_Å": -0.1, "other_bonds_since_the_reactants": "La58–O85, La73–F92, La74–F92, La76–F91, La77–F91 and La80–F91 formed"}]}, "structures": {"about": "Positions in Å of the reacting groups and the atoms that hold them, with the vacuum along +z. The minima and saddles are r²SCAN+rVV10's. The slab is periodic in its plane, so two bonded atoms may be printed a cell apart.", "the path's start": "O64 0.00 -0.01 14.16; O67 3.92 0.00 14.16; O68 1.96 3.39 14.16; La73 1.96 1.13 15.67; La74 -0.01 4.54 15.66; La76 5.89 1.14 15.66; La77 3.93 4.54 15.65; La79 -1.98 1.13 15.66; La80 1.96 -5.67 15.66; O82 -0.01 2.27 16.26; O84 1.96 -1.13 16.27; O85 3.93 2.27 16.26; F91 1.76 2.06 19.97; F92 0.54 2.38 19.36", "the path's end": "O64 0.04 0.06 14.25; O67 3.80 -0.29 14.11; O68 1.57 3.53 14.19; La73 1.97 0.99 15.48; La74 0.02 4.66 15.67; La76 5.97 1.25 15.79; La77 4.00 4.58 15.79; La79 -2.06 1.05 15.57; La80 1.87 -5.73 15.88; O82 -0.07 2.20 16.60; O84 1.98 -1.10 16.36; O85 3.86 2.24 15.38; F91 5.59 3.27 17.14; F92 1.07 2.69 17.41"}, "run_times": ["search for the step's paths with the learned potential PET-MAD and D3(BJ) (92 atoms): 744 s on 16 vCPUs (AMD EPYC).", "starts for a second search with the learned potential PET-MAD and D3(BJ) (92 atoms): 357 s on 8 vCPUs (AMD EPYC).", "searches for saddles and their ends with a learned potential, and not DFT (92 atoms): 23 s on one shared H100.", "r²SCAN+rVV10 relaxation in VASP, with the learned potential PET-MAD choosing the steps, 7 runs (90 to 92 atoms): 772 to 6,132 s each on 32 vCPUs (AMD EPYC, Intel Xeon).", "r²SCAN+rVV10 single point in VASP, after a rough start in RPBE, 8 runs (90 to 92 atoms): 546 to 5,936 s each on 32 vCPUs (AMD EPYC, Intel Xeon).", "r²SCAN+rVV10 relaxation of a molecule in VASP, with the learned potential PET-MAD choosing the steps (2 atoms): 123 s on 8 vCPUs (AMD EPYC).", "r²SCAN+rVV10 single point of a molecule in VASP, after a rough start in RPBE (2 atoms): 95 s on 8 vCPUs (AMD EPYC).", "r²SCAN+rVV10 search for saddles and their ends in VASP, with the learned potential PET-MAD choosing the steps (92 atoms): 21,785 s on 32 vCPUs (AMD EPYC).", "rev-vdW-DF2 single point in VASP, after a rough start in RPBE, 3 runs (90 to 92 atoms): 650 to 1,399 s each on 16 vCPUs (AMD EPYC, Intel Xeon).", "RPBE single point in VASP, after a rough start in RPBE, 3 runs (90 to 92 atoms): 736 to 1,303 s each on 16 vCPUs (AMD EPYC).", "HSE06-D3(BJ) single point in VASP, after a rough start in RPBE, 3 runs (90 to 92 atoms): 943 to 2,091 s each on 32 vCPUs (AMD EPYC).", "rev-vdW-DF2 single point of a molecule in VASP, after a rough start in RPBE (2 atoms): 82 s on 8 vCPUs (AMD EPYC).", "RPBE single point of a molecule in VASP, after a rough start in RPBE (2 atoms): 48 s on 8 vCPUs (AMD EPYC).", "HSE06-D3(BJ) single point of a molecule in VASP, after a rough start in RPBE (2 atoms): 30 s on 8 vCPUs (AMD EPYC).", "r²SCAN+rVV10 force constants by finite differences in VASP, 2 runs (90 to 92 atoms): 11,502 to 21,074 s each on 32 vCPUs (AMD EPYC).", "r²SCAN+rVV10 force constants by finite differences in VASP (2 atoms): 323 s on 8 vCPUs (AMD EPYC)."]}